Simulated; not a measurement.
{"formula": "Ag2BiO3", "space_group": "Pnn2", "property": "electronic permittivity and Born charges", "method": {"name": "HSE06 perturbation theory, with the ions held, on the structure from r²SCAN", "program": "dft", "known_error": "In our tests of HSE06 on 19 crystals without moments, the electronic permittivity was typically 2% from the measured one, and at worst 35% too low."}, "notes": ["The indices and the reflectance, at normal incidence, hold well below the gap and above the vibrations, and the polarisability is by Clausius and Mossotti's relation. A single permittivity is a mean over directions, and the single index and the reflectance follow from the mean electronic permittivity. The principal indices are listed lowest first, and the birefringence is their spread.", "Tensors have x along a and y in the plane of a and b, and a Born tensor is that of the atom at its site's listed position, with a row for each direction of the field. An element's sites are numbered in the structure's order.", "The structure's stability wasn't tested in HSE06.", "The values leave out spin–orbit coupling.", "The remaining notes are on the crystal's structure and ground state.", "r²SCAN puts Cu's and Ag's filled d levels too high, so such a compound's gap is typically 0.8 to 1.5 eV too narrow, and can close."], "caution": "Some of these results are doubtful; see the notes after them.", "structure": {"cell": {"a": 6.041, "b": 6.302, "c": 9.595}, "sites": [["Ag", "4c", 0.0278, 0.2532, 0], ["Ag", "4c", 0.2467, 0.0011, 0.2569], ["Bi", "2a", 0, 0, 0.6459], ["Bi", "2b", 0, 0.5, 0.3554], ["O", "4c", 0.1085, 0.7139, 0.5075], ["O", "4c", 0.1738, 0.6844, 0.1968], ["O", "4c", 0.1969, 0.8214, 0.8186]], "relaxed_in": "r²SCAN", "starting_structure": "a measured one from the Crystallography Open Database"}, "values": {"electronic_permittivity": 6.83, "refractive_index": 2.61, "principal_refractive_indices": [2.576, 2.582, 2.681], "birefringence": 0.105, "reflectance_below_the_gap": 0.199, "electronic_polarisability_Å3_per_formula_unit": 14.4, "electronic_permittivity_tensor": [[6.67, 0, 0], [0, 7.19, 0], [0, 0, 6.64]], "born_charges_e": [{"site": "Ag1", "mean": 1.21, "tensor": [[1.52, -0.01, 0.04], [-0.03, 0.6, 0.39], [-0.04, 0.21, 1.5]]}, {"site": "Ag2", "mean": 1.09, "tensor": [[0.74, 0.07, -0.22], [0.21, 1.69, 0.22], [-0.14, 0.04, 0.85]]}, {"site": "Bi1", "mean": 5.05, "tensor": [[5.22, -0.24, 0], [-0.27, 5.17, 0], [0, 0, 4.74]]}, {"site": "Bi2", "mean": 4.91, "tensor": [[5.24, 0.22, 0], [0.58, 4.61, 0], [0, 0, 4.89]]}, {"site": "O1", "mean": -2.43, "tensor": [[-1.75, 0.17, 0.19], [-0.44, -2.84, -1.41], [-0.05, -0.83, -2.68]]}, {"site": "O2", "mean": -2.32, "tensor": [[-2.92, 0.2, 0.65], [0.55, -1.92, -0.16], [0.41, 0.25, -2.13]]}, {"site": "O3", "mean": -2.54, "tensor": [[-2.82, -0.31, -0.56], [0.06, -2.42, 0.59], [-0.9, 0.11, -2.37]]}]}, "ground_state": {"method": "r²SCAN", "program": "dft", "energy_above_hull_meV_per_atom": 0, "magnetic_order": "none"}, "notes_on_the_results": {"notes": ["Where the gap without exact exchange is narrow or closed, as it is here, HSE06's electronic permittivity can be far off. In our test on PbS, as HSE06 relaxed it, it was 24% too low."]}, "run_times": {"this_property": ["HSE06 single point (24 atoms, 24 k-points): 40 s on 16 vCPUs (AMD EPYC).", "HSE06 DFPT permittivity and Born charges with their ground state (24 atoms, 24 k-points, further k-points of its own for the field's response): 3.0 min on 32 vCPUs (AMD EPYC).", "Together these used 1.8 vCPU-hours."]}}